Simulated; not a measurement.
{"subject": "Segregation of Ti in place of Ni to the (101) twin boundary of NiSi (MnP type)", "series": ["Guests in place of Ni at the (101) twin boundary of NiSi (MnP type), in which the guest changes", "Ti in place of Ni at the grain boundaries of NiSi (MnP type), in which the boundary changes"], "method": "Plane-wave PAW r²SCAN, at a cutoff of 480 eV, with no spin–orbit coupling, zero-point energy or entropy. The periodic cell has 224 sites and one guest for every 1.01 nm² of the boundary, 10.1 Å from its images. Its size is fixed, and its second boundary, whose atoms are held, is 13.3 Å away. The learned potential PET-MAD proposed forms at the boundary from 46 starts. r²SCAN relaxed 8 of those forms, mostly the likeliest to be lowest. The perfect crystal, in a cell of 96 sites, was searched likewise. Throughout, the perfect crystal included, the guest replaces one Ni atom. It may prefer another sort of site, which isn't compared here. The boundary has more symmetry than the whole cell, so some of the forms that were relaxed may be near copies. Only the lowest of any that match is listed. A guest beside a vacancy wasn't tried, and a large one may lie lower there. Relaxations ran to 0.015 eV/Å, looser than the program's default, on 4 k-points with a Gaussian smearing of 0.25 eV. Each energy is a single point on 21 k-points, at a smearing of 0.15 eV, with a search for lower electronic states, extrapolated to no smearing. In those the program solves a few k-points and interpolates to the rest, which isn't its default, and the search's trials take a coarser mesh. The other cells' meshes are about as dense. The other methods are such single points on r²SCAN's lowest structures, scaled to their own volume of NiSi: PBEsol (360 eV, lengths × 0.9978) and RPBE (360 eV, lengths × 1.0162). Neighbours are an element's atoms up to 1.25 times as far as its nearest. A segregation energy is a form's energy less that of the guest's lowest form in the perfect crystal, so a negative one means that the boundary binds it. Whether the guest would dissolve or precipitate isn't tested.", "known_errors": "In our tests on 6 cases in conducting compounds, twice the area moved the lowest segregation energy by 0.03 eV on average (3% of the mean size, and at most 0.05 eV), and the change in the work of separation by 0.02 eV on average (2% of the mean size, and at most 0.03 eV). Harder searches on other potentials found a form over 0.05 eV lower, in the bulk or at the boundary, in 1 of 20 random cases, and on the faces in 1 of 20. The wider cells were of NiAl, RuAl and TiN, the searches were in those, ZrN and TaN, and neither had a silicide or an antisite.", "lab_check": "Too few measurements could be compared to pass or fail our segregation energies in conducting compounds. Against the only one, a loosely measured free energy in NiAl, r²SCAN bound the guest too strongly, by 438% of the measured size.", "clean_boundary": {"method": "r²SCAN", "crystal": "MnP type", "disorientation_deg": 85.01, "energy_J_m2": 0.573, "excess_volume_A": 0.15, "work_of_separation_J_m2": 3.5, "roomiest_hole_radius_A": 2.06, "roomiest_hole_radius_in_the_bulk_A": 1.93, "repeat_in_coincidence_cells": 2, "found_by": "A search of 978 trials on interatomic potentials, ranked by the learned PET-MAD, varied the grains' slide, the boundary's number of atoms and its repeat, at the crystal's composition. r²SCAN relaxed the lowest candidates, and this is the lowest of those that ended soundly, or the simplest that ties with it."}, "in_the_perfect_crystal": [{"form": "in place of Ni", "r²SCAN": {"site_without_the_guest": {"neighbours": "6 Si at a mean 2.34 Å and 4 Ni at a mean 2.67 Å", "Voronoi_volume_A3": 11.5}, "guest_to_neighbours_A": {"Si": [2.41, 2.48, 2.48, 2.49, 2.49, 2.53], "Ni": [2.56, 2.64, 2.64, 2.83]}, "guest_Voronoi_volume_A3": 13.0, "largest_move_of_the_host_A": 0.22, "guest_Bader_charge_e": 1.25}}], "at_the_boundary": [{"form": "off its site, on the plane, with one Ni site (the roomiest) left empty 1.6 Å away", "r²SCAN": {"site_without_the_guest": {"neighbours": "5 Si at a mean 2.34 Å and 5 Ni at a mean 2.67 Å", "Voronoi_volume_A3": 12.2}, "guest_off_that_site_A": 1.61, "guest_to_neighbours_A": {"Ni": [2.49, 2.64, 2.71, 2.73, 2.84], "Si": [2.56, 2.66, 2.68, 2.8, 2.85]}, "guest_Voronoi_volume_A3": 15.5, "largest_move_of_the_host_A": 1.81, "guest_Bader_charge_e": 1.46, "segregation_energy_eV": -1.37}}, {"form": "in place of Ni, 1.0 Å from the plane", "r²SCAN": {"site_without_the_guest": {"neighbours": "6 Si at a mean 2.33 Å and 3 Ni at a mean 2.73 Å", "Voronoi_volume_A3": 11.8}, "guest_off_that_site_A": 0.82, "guest_to_neighbours_A": {"Si": [2.55, 2.55, 2.65, 2.79, 2.79, 2.88, 2.91], "Ni": [2.61, 2.61, 3.07, 3.07]}, "guest_Voronoi_volume_A3": 15.5, "largest_move_of_the_host_A": 1.61, "guest_Bader_charge_e": 1.35, "segregation_energy_eV": -1.22}}, {"form": "off its site, on the plane, with one Ni site left empty 2.7 Å away", "r²SCAN": {"site_without_the_guest": {"neighbours": "6 Si at a mean 2.32 Å and 4 Ni at a mean 2.75 Å", "Voronoi_volume_A3": 11.7}, "guest_off_that_site_A": 2.74, "guest_to_neighbours_A": {"Ni": [2.51, 2.6, 2.66, 2.81, 2.84], "Si": [2.52, 2.54, 2.59, 2.75, 2.93, 3.1]}, "guest_Voronoi_volume_A3": 14.8, "largest_move_of_the_host_A": 1.92, "guest_Bader_charge_e": 1.39, "segregation_energy_eV": -0.38}}, {"form": "in place of Ni, 1.9 Å from the plane (the tightest site)", "r²SCAN": {"site_without_the_guest": {"neighbours": "6 Si at a mean 2.29 Å and 3 Ni at a mean 2.54 Å", "Voronoi_volume_A3": 10.8}, "guest_to_neighbours_A": {"Si": [2.41, 2.46, 2.46, 2.49, 2.54, 2.54], "Ni": [2.56, 2.57, 2.65, 3.16, 3.16]}, "guest_Voronoi_volume_A3": 13.1, "largest_move_of_the_host_A": 0.47, "guest_Bader_charge_e": 1.26, "segregation_energy_eV": 0.6}}], "lowest_form": {"segregation_energy_eV": {"r²SCAN": -1.37, "PBEsol": -1.26, "RPBE": -1.07}, "agreement": "The methods agree on the sign. In r²SCAN, PBEsol and RPBE the boundary binds the guest. They span 0.30 eV, or 22% of the largest."}, "cohesion": {"method": "The cell is parted at the weakest cut that was found for the clean boundary (others may be as weak) by 13 Å of vacuum, with a dipole correction, and relaxed. The change in the work of separation is the guest's energy on the faces less that in its lowest form at the boundary (Rice and Wang's measure), so a positive one strengthens it and a negative one embrittles it. This is ideal brittle parting, with no plasticity, and it matters only as far as the guest gathers there. r²SCAN relaxed 3 of the potential's forms on the faces.", "lab_check": "Too few measurements could be compared to pass or fail our changes to cohesion in conducting compounds. r²SCAN had the right sign for 0 of 2 guests that mechanical tests find to strengthen NiAl's boundaries, or for 2 of 2 with the guest left where the cut finds it. No other compound was checked.", "doubts": ["Some of these results are doubtful; see the notes after them."], "with_the_guest_in_its_lowest_form_on_or_just_under_either_face": {"form": "in place of Ni, 1.4 Å beneath the outermost plane of a face that ends in Ni and Si, though open to the vacuum", "r²SCAN": {"site_without_the_guest": {"neighbours": "7 Si at a mean 2.43 Å and 5 Ni at a mean 3.06 Å", "Voronoi_volume_A3": 13.4}, "guest_off_that_site_A": 0.77, "guest_to_neighbours_A": {"Si": [2.56, 2.56, 2.75, 2.75, 2.8, 2.91, 3.03], "Ni": [2.76, 2.77, 3.06, 3.07, 3.33, 3.39, 3.39]}, "largest_move_of_the_host_A": 0.64, "guest_Bader_charge_e": 1.39, "change_in_work_function_eV": -0.05, "segregation_energy_eV": -2.44}, "change_in_work_of_separation_eV_per_guest": {"r²SCAN": -1.07, "PBEsol": -1.04, "RPBE": -0.97}}, "with_the_guest_left_where_that_cut_finds_it": {"form": "in place of Ni, 0.4 Å beneath the outermost plane of a face that ends in Ni and Si, though open to the vacuum", "r²SCAN": {"site_without_the_guest": {"neighbours": "4 Si at a mean 2.27 Å and 4 Ni at a mean 2.64 Å"}, "guest_off_that_site_A": 0.67, "guest_to_neighbours_A": {"Si": [2.46, 2.56, 2.56, 2.85, 2.87], "Ni": [2.61, 2.83, 2.89, 3.03, 3.15]}, "largest_move_of_the_host_A": 0.93, "guest_Bader_charge_e": 1.33, "change_in_work_function_eV": -0.4, "segregation_energy_eV": -2.15}}, "notes_on_the_results": {"doubts": ["So its faces are metastable, and the value of a guest that disturbs them is unsure by up to about 1.3 eV."]}}, "structure": {"about": "The lowest form at the boundary, relaxed in r²SCAN, in Å, from the guest outwards. The boundary is normal to z.", "cell": [[6.689, 7.559, 0.0], [-6.689, 7.559, 0.0], [0.0, 0.0, 26.658]], "atoms": "Ti 0.00 0.00 0.00; Ni -2.43 -0.43 -0.28; Si 1.35 0.26 2.15; Ni -0.52 -1.83 -1.82; Si -0.53 2.61 -0.11; Si 1.21 -0.38 -2.36; Ni -0.25 1.85 1.97; Ni 1.12 1.86 -1.65; Si -2.05 0.42 1.87; Ni 1.06 -1.94 1.79; Si -0.43 -2.81 0.20; Ni -2.00 1.85 -1.67; Ni -1.91 -1.91 1.76; Si -2.10 -0.31 -2.52; Si 2.94 1.49 -0.26; Si 2.79 -2.07 0.38; Si -0.42 1.53 -3.27; Ni 1.51 3.37 0.40; Ni 2.94 -1.86 -1.82; Ni 2.91 1.90 1.96; Si 1.22 -3.39 -1.78; Si -3.80 1.47 -0.22; Si -0.44 -2.23 3.44; Si -0.40 0.84 4.02; Ni -0.41 -0.65 -4.09; Ni -2.59 3.51 0.24; Si -3.72 -2.31 0.33; Ni 1.44 -4.18 0.39; Si -2.14 -3.46 -1.81; Ni 1.28 -0.73 4.20; Ni 4.50 -0.45 -0.30; Si 2.89 1.57 -3.15; Si 1.29 3.48 2.68; Ni -3.78 -1.86 -1.88; Ni -2.10 -0.68 4.11; Si -2.06 3.39 2.51; Ni -3.79 1.96 1.95; Si 1.24 4.16 -1.83; Ni -2.30 -4.21 0.40; Si -0.45 -2.93 -3.82; Si 2.90 -2.21 3.29; Si 4.60 0.36 1.88; Ni 2.84 -0.62 -4.05; Si -2.05 4.16 -1.92; Si 2.96 0.86 4.00; Si 1.25 -4.11 2.66; Si -3.78 1.60 -3.18; Ni 1.26 3.07 -3.99; Ni -0.44 3.12 4.17; Si 4.57 -0.35 -2.56; Ni 4.69 1.81 -1.67; Ni -5.27 -0.46 -0.30; Ni 4.61 -1.94 1.78; Si -2.08 -4.12 2.64; Si -0.40 5.30 0.27; Si -3.70 -2.19 3.28; Ni -2.10 3.07 -4.01; Si -3.75 0.88 3.92; Ni -3.76 -0.62 -4.10; Si 2.90 -2.91 -3.83; Ni -0.42 1.58 -5.50; Si -5.44 0.37 1.88; Si 1.24 -0.01 -5.65; Ni 1.27 1.52 5.58; Ni -0.42 -5.59 1.91; Ni 1.24 -2.28 -5.42; Si -5.43 -0.32 -2.56; Si -2.09 -0.01 -5.64; Ni 2.96 3.15 4.21; Ni 1.25 5.62 1.80; Si -0.41 4.65 -3.87; Ni 1.15 -5.72 -1.67; Ni -0.41 5.76 -1.88; Ni -0.41 -2.20 5.65; Ni -2.10 1.51 5.53; Ni 1.24 -4.47 -3.99; Si -3.77 -2.91 -3.86; Ni -0.42 -4.44 4.22; Ni 4.62 -0.71 4.10; Ni -2.10 -2.27 -5.43; Si -0.42 5.33 3.31; Ni 2.90 1.57 -5.45; Ni -2.13 -4.50 -4.00; Ni -3.72 3.16 4.18; Si -0.40 -6.47 -0.14; Si 1.27 -0.70 6.44; Ni 2.94 -2.21 5.59; Si -2.10 -0.69 6.38; Ni -5.42 -0.69 4.09; Ni -3.76 1.58 -5.47; Si -0.43 -6.00 -3.27; Si 1.26 3.77 5.73; Si 1.27 -3.80 5.75; Ni -3.76 -2.20 5.58; Si 1.25 3.09 -6.27; Si -2.08 3.78 5.74; Si -2.08 -3.78 5.77; Si -0.42 1.23 7.11; Si 4.56 0.00 -5.61; Si -2.10 3.09 -6.27; Ni 4.62 1.51 5.53; Ni 4.57 -2.26 -5.42; Si -0.42 -2.55 -6.99; Si -0.42 0.55 -7.60; Ni 1.25 5.29 -5.43; Ni -0.41 5.36 5.57; Si -0.41 -6.70 3.92; Si 1.25 -4.48 -6.26; Si 2.95 1.23 7.12; Si -5.44 0.00 -5.65; Si 4.61 -0.70 6.36; Ni 1.25 -1.04 -7.78; Si -2.11 -4.48 -6.26; Si 2.90 -2.55 -6.99; Ni -0.43 -0.97 7.96; Ni -0.42 6.92 -4.12; Ni -2.10 -1.04 -7.74; Si -3.77 1.24 7.10; Si 2.92 0.55 -7.58; Ni -0.44 -5.99 -5.50; Ni 1.26 -6.05 5.52; Ni -0.43 2.81 -7.83; Si -3.77 -2.55 -7.00; Si -5.43 -0.70 6.36; Si -0.41 -3.24 7.73; Ni 1.26 2.75 7.89; Si -3.77 0.55 -7.59; Ni 2.96 -0.97 7.95; Ni -2.08 2.74 7.85; Si -0.43 5.02 -6.99; Ni 2.92 2.81 -7.83; Si -0.41 4.33 7.69; Ni -3.76 -0.97 7.94; Si 2.93 -3.23 7.70; Ni 4.59 -1.04 -7.73; Ni -3.77 2.81 -7.83; Si -3.76 -3.23 7.70; Ni -0.43 -4.76 -7.82; Ni 1.25 1.17 -9.14; Ni 1.26 -4.82 7.90; Ni -2.08 -4.82 7.86; Ni -2.10 1.21 -9.14; Ni -0.41 1.24 9.37; Si -0.40 -6.33 7.10; Ni -5.44 -1.04 -7.78; Si 1.26 -0.32 9.51; Ni -0.42 -2.54 -9.25; Ni 1.26 -2.61 9.26; Si -2.10 -0.32 9.57; Ni -2.09 -2.57 9.26; Ni 2.93 1.24 9.38; Ni 2.91 -2.54 -9.25; Si 1.25 3.46 -9.39; Ni -3.77 1.24 9.37; Si 1.25 -1.04 -10.08; Si -2.09 -1.00 -9.96; Si -2.10 3.46 -9.45; Ni 4.59 1.20 -9.14; Ni -3.77 -2.54 -9.26; Ni -0.41 6.59 7.93; Si 1.24 -4.10 -9.39; Si -0.43 -7.02 -7.60; Si -2.10 -4.10 -9.45; Ni -0.42 5.02 -9.25; Ni 1.25 4.95 9.25; Si 4.61 -0.32 9.57; Si 1.25 2.74 10.19; Si -2.09 2.78 10.07; Ni -5.44 1.17 -9.14; Ni -2.08 4.98 9.26; Si -0.42 0.90 -10.69; Si -5.44 -0.32 9.51; Si 4.59 -1.00 -9.96; Si 2.92 0.90 -10.69; Si -0.41 -2.88 10.80; Ni -0.41 -6.31 9.37; Si -2.09 -4.77 10.08; Si 1.26 -4.81 10.20; Si -3.77 0.90 -10.69; Si -5.44 -1.03 -10.09; Si 2.93 -2.88 10.80; Si -0.42 0.20 11.57; Ni 1.25 -1.37 11.48; Ni -0.55 -1.27 -11.57; Ni 1.25 2.41 -11.36; Si -0.41 4.68 10.81; Si -3.77 -2.88 10.80; Ni -2.09 -1.41 11.61; Ni -2.09 2.37 -11.49; Si 2.93 0.20 11.56; Ni -0.55 2.51 11.69; Si -0.42 -3.58 -11.45; Ni 3.05 -1.27 -11.57; Si -0.42 3.97 -11.45; Si -3.76 0.20 11.56; Ni -3.64 -1.27 -11.57; Ni 3.05 2.51 11.69; Si 2.93 -3.58 -11.45; Si 2.93 3.98 -11.45; Ni -3.64 2.51 11.69; Ni 1.25 -5.15 -11.36; Ni 4.60 -1.41 11.61; Si -0.42 -6.66 -10.69; Ni -0.55 -5.05 11.69; Ni -5.44 -1.37 11.48; Ni -2.09 -5.19 -11.49; Ni -0.15 0.98 -12.93; Si 1.25 -0.94 -12.97; Si 6.26 0.20 11.57; Ni -0.55 6.29 -11.57; Si -2.09 -0.27 -13.06; Ni 2.66 0.98 -12.93; Ni -0.15 -2.80 13.04; Si 1.25 2.84 13.09; Ni -4.03 0.98 -12.93; Ni 2.66 -2.80 13.04; Si -2.09 3.50 13.18; Si 4.60 -0.28 -13.06; Ni -0.15 4.76 13.04; Ni -4.03 -2.80 13.04; Si -2.09 -4.05 13.18; Si 1.25 -4.72 13.09; Si -5.44 -0.94 -12.97; Ni -0.15 -6.58 -12.93"}, "run_times": ["relaxations with the learned potential PET-MAD, which propose the guest's sites, 3 runs (96 to 224 atoms): 143 to 739 s each on 16 vCPUs (AMD EPYC).", "r²SCAN relaxation, 2 runs (96 atoms): 98 to 157 s each on 8 vCPUs (AMD EPYC).", "r²SCAN single point, with a search for lower electronic states, in the DFT code, 2 runs (96 atoms): 336 to 769 s each on 8 vCPUs (AMD EPYC).", "PBEsol stresses of the perfect crystal, for its lattice, in the DFT code (8 atoms): 54 s on 16 vCPUs (AMD EPYC).", "PBEsol single point, with a search for lower electronic states, in the DFT code, 2 runs (96 atoms): 165 to 267 s each on 8 vCPUs (AMD EPYC).", "RPBE stresses of the perfect crystal, for its lattice, in the DFT code (8 atoms): 49 s on 16 vCPUs (AMD EPYC).", "RPBE single point, with a search for lower electronic states, in the DFT code, 2 runs (96 atoms): 156 to 266 s each on 8 vCPUs (AMD EPYC).", "r²SCAN relaxation (224 atoms): 14 s on one H200.", "r²SCAN relaxation, 14 runs (224 atoms): 183 to 976 s each on 16 vCPUs (AMD EPYC, Intel Xeon).", "r²SCAN single point, with a search for lower electronic states, in the DFT code, 2 runs (224 atoms): 51 to 81 s each on one H200.", "r²SCAN relaxation, 9 runs (224 atoms): 17 to 29 s each on one H100.", "r²SCAN single point, with a search for lower electronic states, in the DFT code, 8 runs (224 atoms): 63 to 93 s each on one H100.", "PBEsol single point, with a search for lower electronic states, in the DFT code, 5 runs (224 atoms): 30 to 42 s each on one H100.", "RPBE single point, with a search for lower electronic states, in the DFT code, 3 runs (224 atoms): 34 to 44 s each on one H100.", "RPBE single point, with a search for lower electronic states, in the DFT code, 2 runs (224 atoms): 33 to 40 s each on one H200."]}